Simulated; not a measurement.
{"formula": "WMnRuAl", "space_group": "F-43m", "property": "Mössbauer parameters", "of": {"nucleus": "99Ru"}, "method": {"name": "r²SCAN", "program": "dft", "known_error": "In our tests its isomer shifts missed 11 measured ones by 0.06 mm/s on average, of a range of 1.9."}, "notes": ["The parameters are for atoms at rest. Velocities are for the γ ray of 89.4 keV.", "The isomer shift is against Ru metal, from the density at the nucleus by a straight line that is fitted to the measured shifts of 11 sites. Four of those are complex ions, which we calculated in salts of our own choice.", "The values leave out spin–orbit coupling."], "structure": {"cell": {"a": 5.978}, "sites": [["W", "4a", 0, 0, 0], ["Mn", "4c", 0.25, 0.25, 0.25], ["Ru", "4d", 0.75, 0.75, 0.75], ["Al", "4b", 0.5, 0.5, 0.5]], "relaxed_in": "r²SCAN", "starting_structure": "a calculated one from the Open Quantum Materials Database"}, "values": {"sites": {"Ru": {"isomer_shift_mm_per_s": -0.06, "quadrupole_coupling_mm_per_s": 0}}}, "ground_state": {"method": "r²SCAN", "program": "dft", "energy_above_hull_meV_per_atom": 134, "magnetic_order": "none"}, "notes_on_the_results": {"notes": ["By Löwdin's projections, Ru's d orbitals hold 7.42 electrons. These counts move charge from anions to cations, so they compare only between sites with like neighbours, and to about 0.03 electron."]}, "run_times": {"this_property": ["r²SCAN single point with electric field gradients, 2 runs (4 atoms): 16 s (19×19×19 k-mesh) and 30 s (27×27×27 k-mesh) on 4 vCPUs (AMD EPYC).", "r²SCAN single point (4 atoms, 16×16×16 k-mesh): 13 s on 4 vCPUs (AMD EPYC).", "Together these used 3.9 vCPU-minutes."]}}